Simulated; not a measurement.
{"title": "Electromigration barriers: the Nb adatom on NbSi2(11-20)", "crystal": {"formula": "NbSi2", "structure": "C40", "space group": "P6_222 (180)", "r²SCAN conventional cell's edges in Å, and its angles": [4.794, 4.794, 6.582, 90.0, 90.0, 120.0]}, "face": "An ideal cut, bare and relaxed, with no search for a reconstruction or segregation. It has Nb and Si outermost. Of this plane's 2 ideal cuts it's the lowest in r²SCAN, at the exact composition. Those cuts are all between whole layers. A face with only part of its top layer wasn't among them, and can be lower.", "method": "Plane-wave PAW DFT, in a periodic slab of 144 atoms, 8.3 Å thick, with its lowest layers held, about 15 Å of vacuum and a dipole correction, at the perfect crystal's lattice at 0 K, with no spin–orbit coupling or zero-point energy. The learned potential PET-MAD proposed the starting structures, and gives none of the values. Structures and vibrations are r²SCAN's, without spin, with 0.25 eV of Gaussian smearing and k-points about 0.20 Å⁻¹ apart. Energies are single points on an interpolated mesh that is twice as fine, extrapolated from 0.15 eV of smearing to none, each with a search for lower electronic and magnetic states at 0.38 Å⁻¹. PBEsol and RPBE take those structures, scaled to their own volumes of the crystal. The smooth cutoff's middle is 360 eV in r²SCAN and 360 eV in the others. In our usual cell, of 72 sites, the defect came too near its own image, so the whole search was repeated in this wider one. Forms or routes that had seemed lower in a narrower cell were then tried in this one by DFT, where they fitted. The runs below include every cell's, and our tests of size began from the usual cells. The chemical potentials come from a bulk cell of 162 sites. The vibrations of the saddle of hop 17 were run separately, in 16 minutes on an H100, and aren't among its listed runs.", "lab_check": "This method missed its lab check. The main method differed from 11 measured barriers of a metal's own adatom, on faces of Al, Cu, Ir, Rh and W, by 22% on average (9 too high), and gave no value for 1 more. Our limit for passing is 20%. Vacancies, formation energies and compounds' faces are unchecked.", "our_tests": "In r²SCAN, on pure metals, larger slabs moved 47 defects' easiest barriers on average by 5% of their mean size (0.29 eV at most, and 8 by over 10%), their formation energies by 10% (0.22 eV, and 22), and 39 activation energies by 4% (0.28 eV, and 7). Denser k-points moved barriers and activation energies by under 1% on average, and δD's prefactor by up to twofold. Compounds' faces weren't tested so. A search can miss a lower form or route. ", "about": "As this defect travels it carries 1 Nb atom with it. A migration barrier is the highest saddle of the lowest route found on which the defect advances without end, over the lowest form that has the same atoms, which needn't lie on that route. How much it carries depends on its number too, so the activation energy adds its formation energy, with atoms taken from or given to the bulk. That is an effective energy at 300 °C, with the chemical potentials that the bulk's single defects set at the exact composition. δD is its number per area in equilibrium, with its vibrations' entropy, times its diffusion coefficient and an atom's volume, on a terrace with no steps or thermal expansion. Neither δD nor the activation energy is given where it forms for under 0.15 eV in this slab, since a face with so cheap a defect wouldn't stay as it was cut. Rates are from classical harmonic transition-state theory, with the forms in equilibrium with each other, and are poor for barriers under about 0.15 eV. All methods use r²SCAN's vibrations of all the free atoms, in which any mode under 1.0 THz counts as that, but for a saddle's unstable one. Diffusion is that of a walk on the listed hops. A hop with no prefactor of its own takes that of r²SCAN's limiting one, and a form with no vibrations of its own takes the entropy of r²SCAN's lowest. The walk's count of parallel paths can be threefold off. The temperatures stand for a working chip, an accelerated test and the hottest step in making its wiring, at zero pressure. The current's force isn't calculated here. Lengths are in Å, volumes in Å³, charges in e and moments in μB. Directions have three indices. Bader charges are rough, and are left out where the program found their basins unstable.", "search": {"about": "The potential tried the extra atom's hops, alone and in exchange with a neighbour. The defect could have at most two further misplaced atoms or empty sites, within about 5 Å, and no deeper than 1.6 Å. That width left out its displaced neighbours. A second search, from another seed, went on from the first. It sought no saddle over 7 eV. r²SCAN screened the likely hops by single points, and refined the lowest routes by climbing-image elastic bands.", "on the potential": {"forms": 40, "elastic bands": 1151}, "in r²SCAN": {"single points": 40, "relaxations": 20, "elastic bands": 30}}, "effective formation energy of its lowest form, eV": {"r²SCAN": 1.25, "PBEsol": 1.33, "RPBE": 1.24, "spread": "0.08 eV, or 7% of their mean size"}, "supercell": [[13.1637, -8.3039, 0.0], [13.1637, 8.3039, 0.0], [0.0, 0.0, 23.0]], "top layers of the clean face, in r²SCAN": {"Si": {"mean Bader charge": -0.45}, "Nb": {"mean Bader charge": 0.88}}, "forms, with energies over each method's lowest": [{"form": 1, "energy, eV": {"r²SCAN": 0.0, "PBEsol": 0.0, "RPBE": 0.0}, "in r²SCAN": {"parts": [{"part": "Nb adatom", "height over the top": -0.87, "straight beneath": "Nb, 2.8 down", "neighbours": {"Si": "2 at 2.49, 2 at 2.58, 2 at 2.68", "Nb": "1 at 2.79, 2 at 3.10"}, "Bader charge": 0.88}], "dumbbell": "Nb and Si share Si's site, 2.49 Å apart.", "other atoms far off any site, with that distance": [["Si", 1.63], ["Si", 1.63]], "structure": {"elements, in order": "Si32Nb16Si64Nb33", "positions": [[18.6486, -2.8358, 6.5], [5.4849, 2.8358, 6.5], [16.4546, -4.81, 7.6398], [14.2607, -3.4939, 7.6398], [3.2909, 0.6581, 7.7573], [14.2607, -0.6581, 7.7573], [5.4849, 1.3162, 8.8971], [18.6486, -1.3162, 8.8971], [12.0667, 5.4681, 6.5], [12.0667, 2.8358, 6.5], [9.8727, 3.4939, 7.6398], [7.6788, 4.81, 7.6398], [9.8727, 0.6581, 7.7573], [20.8425, -0.6581, 7.7573], [12.0667, 1.3162, 8.8971], [12.0667, 6.9877, 8.8971], [5.4849, -2.8358, 6.5], [18.6486, 2.8358, 6.5], [16.4546, 3.4939, 7.6398], [14.2607, 4.81, 7.6398], [16.4546, 0.6581, 7.7573], [1.097, -0.6581, 7.7573], [18.6486, 1.3162, 8.8971], [5.4849, -1.3162, 8.8971], [12.0667, -2.8358, 6.5], [12.0667, -5.4681, 6.5], [9.8727, -4.81, 7.6398], [7.6788, -3.4939, 7.6398], [23.0364, 0.6581, 7.7573], [7.6788, -0.6581, 7.7573], [12.0667, -6.9877, 8.8971], [12.0667, -1.3162, 8.8971], [5.4849, 0.0, 6.5], [14.2607, -6.2279, 7.6986], [16.4546, -2.076, 7.6986], [18.6486, -4.1519, 8.8971], [12.0667, 0.0, 6.5], [7.6788, 2.076, 7.6986], [9.8727, 6.2279, 7.6986], [12.0667, 4.1519, 8.8971], [18.6486, 0.0, 6.5], [14.2607, 2.076, 7.6986], [3.2909, -2.076, 7.6986], [18.6486, 4.1519, 8.8971], [25.2304, 0.0, 6.5], [20.8425, 2.076, 7.6986], [9.8727, -2.076, 7.6986], [12.0667, -4.1519, 8.8971], [16.4522, -0.6595, 9.9785], [1.0995, 0.6592, 9.9811], [16.4369, -3.4866, 10.0824], [14.2723, -4.8227, 10.097], [18.653, -2.8366, 11.2913], [5.4679, 2.8263, 11.3533], [16.479, -4.8045, 12.4511], [14.2775, -3.5059, 12.4247], [3.3652, 0.673, 12.4831], [14.2548, -0.6655, 12.5257], [18.6095, -1.3255, 13.7418], [16.426, -0.6223, 14.7476], [1.0691, 0.6294, 14.8367], [16.3905, -3.4439, 14.8085], [14.3145, -4.8389, 14.8471], [23.0515, -0.6578, 9.9889], [7.6938, 0.6711, 9.9821], [9.8556, 4.8125, 10.0881], [7.6821, 3.4733, 10.1096], [12.083, 5.4573, 11.3192], [12.0502, 2.8463, 11.3193], [9.8465, 3.4772, 12.4361], [7.6895, 4.8153, 12.3951], [9.8162, 0.6775, 12.5545], [20.8637, -0.6549, 12.508], [12.1037, 1.382, 13.7367], [12.0289, 6.9213, 13.7375], [23.0468, -0.5971, 14.752], [7.8104, 0.646, 14.8801], [9.9229, 4.9082, 14.8795], [7.8135, 3.5838, 14.8704], [3.2761, -0.6713, 9.9824], [14.2457, 0.6577, 9.989], [16.4514, 4.8307, 10.1095], [14.2778, 3.4914, 10.0883], [5.5028, -2.8257, 11.3531], [18.6443, 2.836, 11.2914], [16.4438, 3.4893, 12.3947], [14.2864, 4.8274, 12.4366], [16.4332, 0.6551, 12.5078], [1.1532, -0.678, 12.5551], [18.6873, 1.3263, 13.7419], [5.0599, -2.174, 15.1116], [3.1586, -0.6474, 14.8797], [14.2502, 0.5965, 14.7525], [16.3194, 4.7212, 14.8711], [14.2098, 3.3969, 14.8795], [9.8705, -0.6591, 9.9813], [20.8449, 0.6593, 9.9784], [9.8613, -3.4811, 10.0973], [7.6965, -4.8172, 10.0824], [12.0616, -2.838, 11.3313], [12.0719, -5.4661, 11.3313], [9.8564, -4.7981, 12.4248], [7.6548, -3.5, 12.4519], [23.0421, 0.6652, 12.5253], [7.6038, -0.6731, 12.4841], [12.111, -6.9048, 13.7361], [12.0225, -1.3992, 13.7362], [9.9009, -0.6278, 14.8361], [20.8714, 0.6224, 14.7478], [9.8192, -3.4661, 14.8477], [7.7431, -4.8596, 14.8109], [5.9106, 2.1747, 15.1128], [14.2507, -2.082, 10.094], [16.4599, -6.2248, 10.0906], [5.4851, 0.0003, 11.1824], [14.3134, -6.2438, 12.4826], [16.439, -2.0619, 12.4366], [18.664, -4.0417, 13.7181], [14.2914, -2.0865, 14.7437], [16.4889, -6.2192, 14.7448], [20.8441, -2.0757, 10.0777], [9.8779, 2.0812, 10.0957], [12.0392, -0.0009, 11.3329], [7.6333, 2.0832, 12.5302], [23.0289, -2.0758, 12.4587], [12.0663, 4.1519, 13.6643], [20.9136, -2.0651, 14.7186], [9.8796, 2.0961, 14.7703], [14.2555, 6.2227, 10.096], [16.4531, 2.0758, 10.0778], [18.6484, 0.0, 11.3186], [14.2682, 2.0758, 12.4592], [16.5014, 6.2208, 12.5295], [18.633, 4.0414, 13.719], [14.2531, 6.2079, 14.7712], [16.3825, 2.0658, 14.7183], [7.6738, -2.079, 10.0906], [9.8826, -6.2219, 10.094], [25.2582, 0.0006, 11.3329], [20.8583, 2.0619, 12.4371], [9.82, -2.06, 12.4831], [12.0668, -4.1521, 13.6829], [7.6456, -2.0845, 14.7442], [23.006, 2.0858, 14.7436], [5.4841, 0.0008, 13.9744]]}}}, {"form": 2, "energy, eV": {"r²SCAN": 0.48, "PBEsol": 0.43, "RPBE": 0.44}, "in r²SCAN": {"parts": [{"part": "Nb on Si's site", "site's depth under the top": 0.1}, {"part": "Si adatom", "height over the top": 0.82, "straight beneath": "Nb, 4.4 down", "neighbours": {"Si": "1 at 2.36, 1 at 2.46, 1 at 2.57", "Nb": "1 at 2.54"}}], "the parts' distances from each other, from an antisite's lattice site": [2.64]}}, {"form": 3, "energy, eV": {"r²SCAN": 0.6, "PBEsol": 0.61, "RPBE": 0.59}, "in r²SCAN": {"parts": [{"part": "Nb on Si's site", "site's depth under the top": 0.1}, {"part": "Si adatom", "height over the top": 0.79, "straight beneath": "Nb, 4.4 down", "neighbours": {"Si": "2 at 2.43, 1 at 2.50, 1 at 2.64", "Nb": "1 at 3.01"}}], "the parts' distances from each other, from an antisite's lattice site": [4.48]}}, {"form": 4, "energy, eV": {"r²SCAN": 0.82, "PBEsol": 0.72, "RPBE": 0.7}, "in r²SCAN": {"parts": [{"part": "Nb adatom", "height over the top": 1.04, "straight beneath": "Nb, 4.6 down", "neighbours": {"Si": "2 at 2.54, 2 at 2.55", "Nb": "1 at 3.18"}}]}}, {"form": 5, "energy, eV": {"r²SCAN": 0.86, "PBEsol": 0.95, "RPBE": 0.81}, "in r²SCAN": {"parts": [{"part": "Nb on Si's site", "site's depth under the top": 0.1}, {"part": "Si adatom", "height over the top": 1.42, "straight beneath": "no atom", "neighbours": {"Si": "1 at 2.26", "Nb": "1 at 2.52, 1 at 2.65, 1 at 2.71"}}], "the parts' distances from each other, from an antisite's lattice site": [1.91], "other atoms far off any site, with that distance": [["Nb", 0.89], ["Si", 0.68]]}}, {"form": 6, "energy, eV": {"r²SCAN": 1.05, "PBEsol": 0.91, "RPBE": 0.89}, "in r²SCAN": {"parts": [{"part": "Nb on Si's site", "site's depth under the top": 0.1}, {"part": "Si adatom", "height over the top": 0.98, "straight beneath": "no atom", "neighbours": {"Si": "1 at 2.43, 1 at 2.55", "Nb": "2 at 2.57, 1 at 2.88"}}], "the parts' distances from each other, from an antisite's lattice site": [2.86]}}, {"form": 7, "energy, eV": {"r²SCAN": 1.39, "PBEsol": 1.29, "RPBE": 1.26}, "in r²SCAN": {"parts": [{"part": "Nb adatom", "height over the top": 0.8, "straight beneath": "no atom", "neighbours": {"Si": "1 at 2.40, 1 at 2.45, 1 at 2.51", "Nb": "1 at 2.97, 1 at 2.98"}, "moment": 0.46}]}}, {"form": 8, "energy, eV": {"r²SCAN": 1.49, "PBEsol": 1.31, "RPBE": 1.28}, "in r²SCAN": {"parts": [{"part": "Nb on Si's site", "site's depth under the top": 0.0}, {"part": "Si adatom", "height over the top": 1.08, "straight beneath": "Si, 4.6 down", "neighbours": {"Si": "1 at 2.53, 1 at 2.72", "Nb": "1 at 2.55, 1 at 2.62, 1 at 2.89"}}], "the parts' distances from each other, from an antisite's lattice site": [2.97]}}, {"form": 9, "energy, eV": {"r²SCAN": 1.51, "PBEsol": 1.41, "RPBE": 1.34}, "in r²SCAN": {"parts": [{"part": "Nb on Si's site", "site's depth under the top": 0.0}, {"part": "Si adatom", "height over the top": 1.33, "straight beneath": "no atom", "neighbours": {"Si": "1 at 2.38", "Nb": "1 at 2.63, 1 at 2.65, 1 at 2.80"}}], "the parts' distances from each other, from an antisite's lattice site": [3.01]}}, {"form": 10, "energy, eV": {"r²SCAN": 1.51, "PBEsol": 1.34, "RPBE": 1.29}, "in r²SCAN": {"parts": [{"part": "Nb on Si's site", "site's depth under the top": 0.0}, {"part": "Si adatom", "height over the top": 1.17, "straight beneath": "Si, 4.7 down", "neighbours": {"Nb": "1 at 2.53, 1 at 2.55, 1 at 2.77", "Si": "1 at 2.60, 1 at 3.14"}}], "the parts' distances from each other, from an antisite's lattice site": [2.78]}}, {"form": 11, "energy, eV": {"r²SCAN": 1.69, "PBEsol": 1.63, "RPBE": 1.5}, "in r²SCAN": {"parts": [{"part": "Si vacancy", "site's depth under the top": 0.1}, {"part": "Si adatom", "height over the top": 0.99, "straight beneath": "no atom", "neighbours": {"Nb": "1 at 2.49, 1 at 2.67, 1 at 2.73", "Si": "2 at 2.50, 1 at 2.81"}}, {"part": "Nb adatom", "height over the top": 1.07, "straight beneath": "Nb, 4.6 down", "neighbours": {"Si": "1 at 2.49, 2 at 2.55, 1 at 2.58, 1 at 2.63", "Nb": "1 at 3.12"}}], "the parts' distances from each other": [5.2, 4.53, 2.49]}}, {"form": 12, "energy, eV": {"r²SCAN": 1.88, "PBEsol": 1.91, "RPBE": 1.82}, "in r²SCAN": {"parts": [{"part": "Si vacancy", "site's depth under the top": 0.1}, {"part": "Nb on Si's site", "site's depth under the top": 0.1}, {"part": "Si adatom", "height over the top": 0.79, "straight beneath": "Nb, 4.4 down", "neighbours": {"Si": "2 at 2.41, 1 at 2.46", "Nb": "1 at 3.02"}}, {"part": "Si adatom", "height over the top": 0.79, "straight beneath": "Nb, 4.4 down", "neighbours": {"Si": "1 at 2.40, 1 at 2.43, 1 at 2.50", "Nb": "1 at 2.94, 1 at 2.99"}}], "the parts' distances from each other, from an antisite's lattice site": [2.5, 2.43, 4.4, 4.46, 2.39, 6.44], "other atoms far off any site, with that distance": [["Nb", 0.82]]}}, {"form": 13, "energy, eV": {"r²SCAN": 2.33, "PBEsol": 2.5, "RPBE": 2.27}, "in r²SCAN": {"parts": [{"part": "Nb on Si's site", "site's depth under the top": 0.1}, {"part": "Si adatom", "height over the top": 0.83, "straight beneath": "Nb, 4.4 down", "neighbours": {"Si": "1 at 2.38, 1 at 2.45, 1 at 2.49", "Nb": "1 at 3.02"}}], "the parts' distances from each other, from an antisite's lattice site": [2.4], "other atoms far off any site, with that distance": [["Si", 1.6], ["Si", 1.51], ["Nb", 1.37], ["Nb", 1.14], ["Si", 1.08]]}}, {"form": 14, "energy, eV": {"r²SCAN": 2.38, "PBEsol": 2.39, "RPBE": 2.21}, "in r²SCAN": {"parts": [{"part": "Si vacancy", "site's depth under the top": 0.1}, {"part": "Si adatom", "height over the top": 0.81, "straight beneath": "no atom", "neighbours": {"Si": "1 at 2.37, 1 at 2.42", "Nb": "1 at 2.46, 1 at 2.70, 1 at 2.77"}}, {"part": "Nb adatom", "height over the top": 0.96, "straight beneath": "Nb, 4.5 down", "neighbours": {"Si": "1 at 2.46, 1 at 2.51, 2 at 2.58", "Nb": "1 at 3.03"}, "moment": 0.24}], "the parts' distances from each other": [2.61, 2.37, 2.46]}}, {"form": 15, "energy, eV": {"r²SCAN": 2.65, "PBEsol": 2.75, "RPBE": 2.58}, "in r²SCAN": {"parts": [{"part": "Nb on Si's site", "site's depth under the top": 0.1}, {"part": "Si adatom", "height over the top": 0.85, "straight beneath": "Nb, 9.2 down", "neighbours": {"Si": "1 at 2.40, 2 at 2.43, 1 at 2.54", "Nb": "1 at 2.79"}}], "the parts' distances from each other, from an antisite's lattice site": [4.87], "other atoms far off any site, with that distance": [["Si", 1.52], ["Nb", 1.25], ["Si", 0.98], ["Si", 0.82], ["Nb", 0.77]]}}, {"form": 16, "energy, eV": {"r²SCAN": 2.73, "PBEsol": 2.76, "RPBE": 2.63}, "in r²SCAN": {"parts": [{"part": "Nb on Si's site", "site's depth under the top": 0.0}, {"part": "Si adatom", "height over the top": 0.8, "straight beneath": "Nb, 4.4 down", "neighbours": {"Si": "2 at 2.46, 1 at 2.50, 1 at 2.55", "Nb": "1 at 2.96"}}], "the parts' distances from each other, from an antisite's lattice site": [5.65], "other atoms far off any site, with that distance": [["Si", 1.48], ["Si", 1.2], ["Nb", 1.2]]}}], "hops, with energies likewise": [{"hop": 1, "from form": 2, "to form": 6, "moves": ["Si goes 2.37 Å"], "saddle, eV": {"r²SCAN": 1.14, "PBEsol": 1.01, "RPBE": 0.96}}, {"hop": 2, "from form": 7, "to form": 4, "moves": ["Nb goes 2.07 Å"], "saddle, eV": {"r²SCAN": 1.54, "PBEsol": 1.42, "RPBE": 1.4}}, {"hop": 3, "from form": 10, "to form": 9, "moves": ["Si goes 1.13 Å"], "saddle, eV": {"r²SCAN": 1.53, "PBEsol": 1.38, "RPBE": 1.33}}, {"hop": 4, "from form": 9, "to form": 8, "moves": ["Si goes 1.54 Å"], "saddle, eV": {"r²SCAN": 1.55, "PBEsol": 1.44, "RPBE": 1.37}}, {"hop": 5, "from form": 5, "to form": 2, "moves": ["Si goes 3.41 Å"], "saddle, eV": {"r²SCAN": 1.87, "PBEsol": 1.87, "RPBE": 1.67}}, {"hop": 6, "from form": 4, "to form": 5, "moves": ["Nb goes 1.93 Å", "Si goes 1.88 Å, from Si's site to off the sites"], "saddle, eV": {"r²SCAN": 2.04, "PBEsol": 2.12, "RPBE": 1.91}}, {"hop": 7, "from form": 12, "to form": 2, "moves": ["Si goes 2.55 Å, from off the sites to Si's site", "Nb goes 1.23 Å"], "saddle, eV": {"r²SCAN": 2.12, "PBEsol": 2.05, "RPBE": 1.99}}, {"hop": 8, "from form": 6, "to form": 11, "moves": ["Si goes 2.41 Å, from Si's site to Si's site", "Nb goes 2.3 Å, from Si's site to off the sites"], "saddle, eV": {"r²SCAN": 2.41, "PBEsol": 2.34, "RPBE": 2.23}}, {"hop": 9, "from form": 7, "to form": 3, "moves": ["Si goes 2.35 Å, from Si's site to off the sites", "Si goes 2.04 Å, from Si's site to Si's site", "Nb goes 1.83 Å, from off the sites to Si's site"], "saddle, eV": {"r²SCAN": 2.43, "PBEsol": 2.4, "RPBE": 2.27}}, {"hop": 10, "from form": 11, "to form": 14, "moves": ["Si goes 2.4 Å, from Si's site to Si's site"], "saddle, eV": {"r²SCAN": 2.48, "PBEsol": 2.48, "RPBE": 2.32}}, {"hop": 11, "from form": 4, "to form": 14, "moves": ["Si goes 2.56 Å, from Si's site to off the sites"], "saddle, eV": {"r²SCAN": 2.47, "PBEsol": 2.49, "RPBE": 2.34}}, {"hop": 12, "from form": 7, "to form": 7, "moves": ["Nb goes 4.56 Å"], "saddle, eV": {"r²SCAN": 2.5, "PBEsol": 2.32, "RPBE": 2.21}, "r²SCAN Vineyard prefactor from form 1, THz": 3.3}, {"hop": 13, "from form": 6, "to form": 14, "moves": ["Nb goes 2.11 Å, from Si's site to off the sites"], "saddle, eV": {"r²SCAN": 2.51, "PBEsol": 2.38, "RPBE": 2.28}}, {"hop": 14, "from form": 13, "to form": 12, "moves": ["Nb goes 1.88 Å, from off the sites to Nb's site", "Si goes 1.53 Å, from off the sites to Si's site", "Si goes 1.11 Å", "Si goes 1.0 Å, from off the sites to Si's site"], "saddle, eV": {"r²SCAN": 2.75, "PBEsol": 2.83, "RPBE": 2.61}}, {"hop": 15, "from form": 3, "to form": 15, "moves": ["Nb goes 1.98 Å, from Nb's site to off the sites", "Si goes 1.47 Å, from Si's site to off the sites", "Nb goes 1.27 Å", "Si goes 0.99 Å", "Si goes 1.03 Å, from Si's site to off the sites"], "saddle, eV": {"r²SCAN": 2.99, "PBEsol": 3.02, "RPBE": 2.86}}, {"hop": 16, "from form": 7, "to form": 8, "moves": ["Si goes 2.89 Å, from Si's site to off the sites", "Nb goes 1.88 Å, from off the sites to Si's site"], "saddle, eV": {"r²SCAN": 3.0, "PBEsol": 2.98, "RPBE": 2.74}}, {"hop": 17, "from form": 13, "to form": 16, "moves": ["Si goes 3.45 Å, from off the sites to Si's site", "Nb goes 1.61 Å, from off the sites to Nb's site"], "saddle, eV": {"r²SCAN": 3.11, "PBEsol": 3.14, "RPBE": 2.99}, "r²SCAN Vineyard prefactor from form 1, THz": 6.5}, {"hop": 18, "from form": 15, "to form": 16, "moves": ["Nb goes 1.85 Å, from Si's site to Nb's site"], "saddle, eV": {"r²SCAN": 3.15, "PBEsol": 3.24, "RPBE": 3.08}, "r²SCAN Vineyard prefactor from form 1, THz": 46.0}], "directions": {"along [001]": {"the hops in one period of r²SCAN's route, each in some orientation and sense": [18, 17, 14, 7, 5, 6, 2, 9, 15], "limiting hop": {"r²SCAN": 18, "PBEsol": 18, "RPBE": 18}, "migration barrier, eV": {"r²SCAN": 3.15, "PBEsol": 3.24, "RPBE": 3.08, "spread": "0.16 eV, or 5% of their mean size"}, "form 1 isn't on this route, whose barrier from its own lowest form is, in eV": {"r²SCAN": 2.68, "PBEsol": 2.81, "RPBE": 2.65}, "activation energy, with its formation, eV": {"r²SCAN": 4.4, "PBEsol": 4.57, "RPBE": 4.32, "spread": "0.25 eV, or 6% of their mean size"}, "rates": {"r²SCAN unstable mode, i THz": 2.0, "r²SCAN Vineyard prefactor from form 1, in the fixed cell, THz": 46.0, "log10 of the passages over one such saddle each way, per second, over the number of defects in the lowest form": {"100 °C": {"r²SCAN": -28.9, "PBEsol": -30.2, "RPBE": -28.0, "spread": 2.2}, "300 °C": {"r²SCAN": -14.1, "PBEsol": -14.9, "RPBE": -13.4, "spread": 1.5}, "400 °C": {"r²SCAN": -9.9, "PBEsol": -10.6, "RPBE": -9.4, "spread": 1.2}}}, "log10 of the defect's own diffusion coefficient at 300 °C, in cm²/s": {"r²SCAN": -28.7, "PBEsol": -29.2, "RPBE": -27.8}, "log10 of δD, in cm³/s": {"100 °C": {"r²SCAN": -67.5, "PBEsol": -69.5, "RPBE": -66.2, "spread": 3.3}, "300 °C": {"r²SCAN": -46.9, "PBEsol": -48.1, "RPBE": -46.0, "spread": 2.1}, "400 °C": {"r²SCAN": -41.2, "PBEsol": -42.2, "RPBE": -40.4, "spread": 1.8}}, "limiting saddle, in r²SCAN": {"moving atoms": [{"element": "Nb", "off the straight line": 0.4, "neighbours": {"Si": "1 at 2.45, 1 at 2.52, 1 at 2.66, 1 at 2.72, 1 at 3.04, 1 at 3.06", "Nb": "1 at 2.95, 1 at 3.12"}, "Bader charge": 0.8, "moment": 0.37}], "structure": {"elements, in order": "Si32Nb16Si64Nb33", "positions": [[18.6486, -2.8358, 6.5], [5.4849, 2.8358, 6.5], [16.4546, -4.81, 7.6398], [14.2607, -3.4939, 7.6398], [3.2909, 0.6581, 7.7573], [14.2607, -0.6581, 7.7573], [5.4849, 1.3162, 8.8971], [18.6486, -1.3162, 8.8971], [12.0667, 5.4681, 6.5], [12.0667, 2.8358, 6.5], [9.8728, 3.4939, 7.6398], [7.6788, 4.81, 7.6398], [9.8728, 0.6581, 7.7573], [20.8425, -0.6581, 7.7573], [12.0667, 1.3162, 8.8971], [12.0667, 6.9877, 8.8971], [5.4849, -2.8358, 6.5], [18.6486, 2.8358, 6.5], [16.4546, 3.4939, 7.6398], [14.2607, 4.81, 7.6398], [16.4546, 0.6581, 7.7573], [1.097, -0.6581, 7.7573], [18.6486, 1.3162, 8.8971], [5.4849, -1.3162, 8.8971], [12.0667, -2.8358, 6.5], [12.0667, -5.4681, 6.5], [9.8728, -4.81, 7.6398], [7.6788, -3.4939, 7.6398], [23.0364, 0.6581, 7.7573], [7.6788, -0.6581, 7.7573], [12.0667, -6.9877, 8.8971], [12.0667, -1.3162, 8.8971], [5.4849, 0.0, 6.5], [14.2607, -6.2279, 7.6986], [16.4546, -2.076, 7.6986], [18.6486, -4.1519, 8.8971], [12.0667, 0.0, 6.5], [7.6788, 2.076, 7.6986], [9.8728, 6.2279, 7.6986], [12.0667, 4.1519, 8.8971], [18.6486, 0.0, 6.5], [14.2607, 2.076, 7.6986], [3.2909, -2.076, 7.6986], [18.6486, 4.1519, 8.8971], [25.2304, 0.0, 6.5], [20.8426, 2.076, 7.6986], [9.8728, -2.076, 7.6986], [12.0667, -4.1519, 8.8971], [16.4596, -0.6806, 9.9614], [1.0824, 0.6615, 9.9894], [16.4301, -3.4808, 10.0894], [14.2686, -4.8159, 10.0963], [18.639, -2.874, 11.2891], [5.4822, 2.8287, 11.311], [16.4535, -4.8163, 12.3932], [14.2581, -3.4982, 12.432], [3.2861, 0.6698, 12.4657], [14.2538, -0.6214, 12.7105], [5.5216, 1.3429, 13.7507], [18.6964, -1.4421, 13.5747], [1.045, 0.6212, 14.7803], [16.3705, -3.6883, 14.8301], [14.2372, -4.8571, 14.8719], [23.0398, -0.6641, 9.9903], [7.6773, 0.6571, 9.9785], [9.8541, 4.8168, 10.0898], [7.6919, 3.4835, 10.0892], [12.0421, 5.4626, 11.332], [12.0454, 2.8604, 11.3066], [9.8789, 3.5077, 12.4481], [7.6969, 4.8053, 12.4149], [9.8452, 0.6307, 12.5205], [20.8474, -0.6597, 12.526], [11.9975, 1.3445, 13.593], [12.0301, 6.8727, 13.7918], [23.0328, -0.6192, 14.8115], [7.6954, 0.5995, 14.7677], [9.8463, 4.8166, 14.8633], [7.7304, 3.4828, 14.8315], [3.2922, -0.6566, 9.9846], [14.2549, 0.6438, 9.9705], [16.4355, 4.8347, 10.0737], [14.266, 3.4957, 10.0919], [5.4867, -2.85, 11.3128], [18.6814, 2.8325, 11.2613], [16.5573, 3.5236, 12.2412], [14.2038, 4.8456, 12.4031], [16.4398, 0.6301, 12.2616], [1.0929, -0.6488, 12.5425], [18.5327, 1.4262, 13.7355], [5.4976, -1.3819, 13.6984], [3.3004, -0.4809, 14.7019], [16.9915, 5.6243, 15.2244], [13.6648, 2.0223, 15.0678], [9.8814, -0.6632, 9.9864], [20.8543, 0.6555, 9.9699], [9.8667, -3.4844, 10.0952], [7.7087, -4.8146, 10.0818], [12.0773, -2.8435, 11.3282], [12.0517, -5.4622, 11.3254], [9.8374, -4.8288, 12.4313], [7.6728, -3.5097, 12.4285], [23.0232, 0.6804, 12.5522], [7.6997, -0.6722, 12.5184], [12.0783, -6.9079, 13.7532], [12.0221, -1.4212, 13.832], [9.8731, -0.6201, 14.7866], [20.8875, 0.649, 14.7578], [9.8264, -3.4854, 14.8469], [7.7027, -4.8221, 14.8725], [16.7021, -1.4693, 15.2751], [18.73, -0.1598, 15.6632], [14.2518, -2.0681, 10.1119], [16.4531, -6.219, 10.0814], [5.4938, -0.0076, 11.3105], [14.2696, -6.2316, 12.4781], [16.4477, -2.0671, 12.5451], [18.6669, -4.179, 13.6644], [14.2958, -2.1652, 14.7782], [16.4095, -6.2437, 14.7176], [20.8365, -2.0804, 10.093], [9.8762, 2.0784, 10.0984], [12.0935, -0.0028, 11.3335], [7.6994, 2.0683, 12.4626], [23.0147, -2.0674, 12.4873], [12.0964, 4.0878, 13.7258], [20.8458, -2.0608, 14.7747], [9.8228, 2.0717, 14.77], [14.2511, 6.2249, 10.1112], [16.4515, 2.0828, 10.0798], [18.6799, -0.0066, 11.2643], [14.2644, 2.0785, 12.397], [16.4305, 6.2303, 12.4787], [18.6493, 4.1778, 13.7011], [14.3615, 6.2525, 14.772], [15.4103, 3.7523, 14.4572], [7.6745, -2.0833, 10.0933], [9.8772, -6.2311, 10.0964], [25.2188, -0.0089, 11.3383], [20.7985, 2.0609, 12.4797], [9.8663, -2.0902, 12.4746], [12.0459, -4.1645, 13.6798], [7.7305, -2.0774, 14.7629], [22.9764, 2.0872, 14.7632], [16.0367, 0.8787, 14.6626]]}}}, "across [001]": {"the hops in one period of r²SCAN's route, each in some orientation and sense": [12, 2, 2], "limiting hop": {"r²SCAN": 12, "PBEsol": 12, "RPBE": 12}, "migration barrier, eV": {"r²SCAN": 2.5, "PBEsol": 2.32, "RPBE": 2.21, "spread": "0.29 eV, or 12% of their mean size"}, "form 1 isn't on this route, whose barrier from its own lowest form is, in eV": {"r²SCAN": 1.68, "PBEsol": 1.6, "RPBE": 1.51}, "activation energy, with its formation, eV": {"r²SCAN": 3.74, "PBEsol": 3.65, "RPBE": 3.45, "spread": "0.29 eV, or 8% of their mean size"}, "rates": {"r²SCAN unstable mode, i THz": 1.8, "r²SCAN Vineyard prefactor from form 1, in the fixed cell, THz": 3.3, "log10 of the passages over one such saddle each way, per second, over the number of defects in the lowest form": {"100 °C": {"r²SCAN": -21.2, "PBEsol": -18.9, "RPBE": -17.3, "spread": 3.9}, "300 °C": {"r²SCAN": -9.4, "PBEsol": -7.9, "RPBE": -6.9, "spread": 2.5}, "400 °C": {"r²SCAN": -6.2, "PBEsol": -4.9, "RPBE": -4.0, "spread": 2.2}}}, "log10 of the defect's own diffusion coefficient at 300 °C, in cm²/s": {"r²SCAN": -23.6, "PBEsol": -22.1, "RPBE": -21.0}, "log10 of δD, in cm³/s": {"100 °C": {"r²SCAN": -59.4, "PBEsol": -58.2, "RPBE": -55.4, "spread": 4.0}, "300 °C": {"r²SCAN": -41.8, "PBEsol": -41.0, "RPBE": -39.2, "spread": 2.6}, "400 °C": {"r²SCAN": -36.9, "PBEsol": -36.2, "RPBE": -34.7, "spread": 2.2}}, "limiting saddle, in r²SCAN": {"moving atoms": [{"element": "Nb", "off the straight line": 0.5, "neighbours": {"Nb": "1 at 2.52", "Si": "2 at 2.58"}, "Bader charge": 0.37}], "structure": {"elements, in order": "Si32Nb16Si64Nb33", "positions": [[18.6486, -2.8358, 6.5], [5.4849, 2.8358, 6.5], [16.4546, -4.81, 7.6398], [14.2607, -3.4939, 7.6398], [3.2909, 0.6581, 7.7573], [14.2607, -0.6581, 7.7573], [5.4849, 1.3162, 8.8971], [18.6486, -1.3162, 8.8971], [12.0667, 5.4681, 6.5], [12.0667, 2.8358, 6.5], [9.8728, 3.4939, 7.6398], [7.6788, 4.81, 7.6398], [9.8728, 0.6581, 7.7573], [20.8425, -0.6581, 7.7573], [12.0667, 1.3162, 8.8971], [12.0667, 6.9877, 8.8971], [5.4849, -2.8358, 6.5], [18.6486, 2.8358, 6.5], [16.4546, 3.4939, 7.6398], [14.2607, 4.81, 7.6398], [16.4546, 0.6581, 7.7573], [1.097, -0.6581, 7.7573], [18.6486, 1.3162, 8.8971], [5.4849, -1.3162, 8.8971], [12.0667, -2.8358, 6.5], [12.0667, -5.4681, 6.5], [9.8728, -4.81, 7.6398], [7.6788, -3.4939, 7.6398], [23.0364, 0.6581, 7.7573], [7.6788, -0.6581, 7.7573], [12.0667, -6.9877, 8.8971], [12.0667, -1.3162, 8.8971], [5.4849, 0.0, 6.5], [14.2607, -6.2279, 7.6986], [16.4546, -2.076, 7.6986], [18.6486, -4.1519, 8.8971], [12.0667, 0.0, 6.5], [7.6788, 2.076, 7.6986], [9.8728, 6.2279, 7.6986], [12.0667, 4.1519, 8.8971], [18.6486, 0.0, 6.5], [14.2607, 2.076, 7.6986], [3.2909, -2.076, 7.6986], [18.6486, 4.1519, 8.8971], [25.2304, 0.0, 6.5], [20.8426, 2.076, 7.6986], [9.8728, -2.076, 7.6986], [12.0667, -4.1519, 8.8971], [16.4597, -0.6593, 9.9819], [1.0894, 0.6598, 9.9863], [16.4371, -3.4848, 10.0739], [14.2695, -4.8192, 10.0897], [18.6483, -2.8158, 11.2603], [5.4852, 2.8159, 11.2603], [16.4389, -4.8186, 12.4226], [14.2762, -3.4924, 12.4247], [3.2927, 0.6638, 12.5338], [14.2686, -0.6594, 12.529], [5.511, 1.3488, 13.7018], [18.6225, -1.3488, 13.7019], [16.4523, -0.5909, 14.7332], [1.1366, 0.6269, 14.7779], [16.4543, -3.4505, 14.9677], [14.3361, -4.8188, 14.8276], [23.0441, -0.6598, 9.9863], [7.6738, 0.6593, 9.9819], [9.8639, 4.8193, 10.0898], [7.6964, 3.4848, 10.0739], [12.0765, 5.4652, 11.326], [12.0541, 2.8474, 11.3215], [9.8573, 3.4925, 12.4246], [7.6946, 4.8187, 12.4226], [9.865, 0.6593, 12.529], [20.8408, -0.6638, 12.5337], [12.0922, 1.387, 13.7402], [12.0262, 6.923, 13.7588], [22.997, -0.6269, 14.7779], [7.6812, 0.591, 14.7332], [9.7975, 4.8188, 14.8276], [7.6793, 3.4505, 14.9676], [3.29, -0.6605, 9.9835], [14.255, 0.6611, 9.9839], [16.4394, 4.8194, 10.0869], [14.2735, 3.4874, 10.0902], [5.4948, -2.8438, 11.3192], [18.6387, 2.8438, 11.3192], [16.4415, 3.5008, 12.4218], [14.2666, 4.8101, 12.43], [16.449, 0.6643, 12.5176], [1.1028, -0.6496, 12.5443], [18.6824, 1.3872, 13.7457], [5.4511, -1.3872, 13.7457], [3.298, -0.6045, 14.7757], [14.2623, 0.608, 14.7581], [16.4227, 4.8322, 14.8455], [14.2933, 3.4882, 14.8431], [9.8786, -0.6611, 9.9839], [20.8435, 0.6605, 9.9834], [9.86, -3.4874, 10.0902], [7.6941, -4.8193, 10.0869], [12.0794, -2.8475, 11.3215], [12.0571, -5.4653, 11.326], [9.8669, -4.8101, 12.43], [7.692, -3.5008, 12.4218], [23.0307, 0.6495, 12.5443], [7.6846, -0.6643, 12.5176], [12.1074, -6.923, 13.7588], [12.0414, -1.387, 13.7402], [9.8712, -0.608, 14.7581], [20.8355, 0.6045, 14.7756], [9.8402, -3.4882, 14.8432], [7.7108, -4.8321, 14.8455], [14.2594, -2.0795, 10.093], [16.4529, -6.2276, 10.0819], [5.4821, -0.0095, 11.3085], [14.2783, -6.2287, 12.4644], [16.4536, -2.0762, 12.4627], [18.6486, -4.1519, 13.6211], [14.3194, -2.0729, 14.7487], [16.4811, -6.1896, 14.7828], [20.8443, -2.0763, 10.0819], [9.8741, 2.0795, 10.093], [12.0668, 0.0, 11.3207], [7.68, 2.0762, 12.4627], [23.0189, -2.0752, 12.4644], [12.0582, 4.1571, 13.6878], [20.8162, -2.1142, 14.7827], [9.8142, 2.0729, 14.7487], [14.2554, 6.2258, 10.0935], [16.4566, 2.0802, 10.0869], [18.6514, 0.0095, 11.3085], [14.2702, 2.076, 12.4659], [16.4375, 6.2326, 12.464], [18.6486, 4.1519, 13.6798], [14.322, 6.2392, 14.7527], [16.3955, 2.0777, 14.7408], [7.6769, -2.0802, 10.0869], [9.878, -6.2258, 10.0936], [25.2305, 0.0, 11.3276], [20.8597, 2.0712, 12.464], [9.8633, -2.076, 12.466], [12.0753, -4.1571, 13.6878], [7.7381, -2.0776, 14.7409], [22.9752, 2.0647, 14.7526], [5.485, 4.152, 16.1384]]}}}}, "in a cell of 72 sites, which isn't used": {"effective formation energy, eV": {"r²SCAN": 1.29, "PBEsol": 1.4, "RPBE": 1.29}, "migration barrier, eV": {"along [001]": {"r²SCAN": 3.07, "PBEsol": 3.13, "RPBE": 2.98}, "across [001]": {"r²SCAN": 2.47, "PBEsol": 2.27, "RPBE": 2.18}}}, "for reference, copper's adatom on (111), calculated alike": {"migration barrier, eV": {"r²SCAN": 0.05, "PBEsol": 0.05, "RPBE": 0.05}, "activation energy, with its formation, eV": {"r²SCAN": 0.94, "PBEsol": 0.99, "RPBE": 0.75}}, "doubts": ["Some of these results are doubtful; see the notes after them."], "notes_on_the_results": {"doubts": ["The potential's search left paths untried or unsettled that might be lower.", "The search found other magnetic states, lower by up to 0.03 eV in r²SCAN. Their energies are used, but their structures weren't relaxed again. r²SCAN tends to overstate metals' magnetism.", "In r²SCAN the Si adatom on (11-20) forms for under 0.15 eV, so in equilibrium this face wouldn't stay as it was cut."]}, "run_times": ["r²SCAN relaxation of the crystal, and its stresses in each functional, in the DFT code (9 atoms): 58 s on 16 vCPUs (AMD EPYC).", "r²SCAN relaxation of the clean face in the DFT code (36 atoms): 27 s on 16 vCPUs (AMD EPYC).", "r²SCAN relaxation, 32 runs (72 to 145 atoms): 8 to 20 s each on one H100.", "r²SCAN single point, with a search for lower electronic states, in the DFT code, 54 runs (72 to 145 atoms): 16 to 76 s each on one H100.", "PBEsol single point, with a search for lower electronic states, in the DFT code, 51 runs (72 to 145 atoms): 11 to 38 s each on one H100.", "RPBE single point, with a search for lower electronic states, in the DFT code, 51 runs (72 to 145 atoms): 12 to 39 s each on one H100.", "r²SCAN vibrations in the DFT code, 2 runs (72 to 144 atoms): 55 to 127 s each on one H100.", "search for forms and paths on a learned potential, 2 runs (73 to 145 atoms): 3,486 to 5,000 s each on 16 vCPUs (AMD EPYC, Intel Xeon).", "r²SCAN single points on proposed structures in the DFT code, 14 runs (73 to 145 atoms): 13 to 23 s each on one H100.", "r²SCAN climbing-image elastic band in the DFT code, 43 runs (73 to 145 atoms): 17 to 122 s each on one H100.", "r²SCAN vibrations, for some of the atoms, in the DFT code, 44 runs (73 to 145 atoms): 46 to 155 s each on one H100.", "search for forms and paths on a learned potential (145 atoms): 5,787 s on 32 vCPUs (AMD EPYC).", "PBEsol single point, with a search for lower electronic states, in the DFT code, 6 runs (145 atoms): 376 to 1,434 s each on 16 vCPUs (Intel Xeon).", "RPBE single point, with a search for lower electronic states, in the DFT code, 6 runs (145 atoms): 342 to 1,439 s each on 16 vCPUs (AMD EPYC 9755, Intel Xeon).", "r²SCAN single point, with a search for lower electronic states, in the DFT code, 3 runs (145 atoms): 1,238 to 1,608 s each on 16 vCPUs (Intel Xeon).", "r²SCAN single point, with a search for lower electronic states, in the DFT code, in which at least one calculation stopped for want of memory, 2 runs (145 atoms): 628 to 1,816 s each on 16 vCPUs (Intel Xeon, Intel Xeon 6975P-C).", "RPBE single point, with a search for lower electronic states, in the DFT code, in which at least one calculation stopped for want of memory (145 atoms): 780 s on 16 vCPUs (AMD EPYC 9755)."]}